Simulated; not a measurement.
{"formula": "YPd4Sn", "space_group": "C2/m", "property": "orbital make-up of the electronic states", "method": {"name": "r²SCAN, with Löwdin's projections of the states", "program": "our DFT code", "known_error": "In our tests on 61 crystals, our DFT code and VASP agreed within 0.05 eV on a centre and 1 point on a share nine times in ten, but another choice of orbitals often changes a share by 10 to 60% of itself, and typically moves a centre by 0.1 eV, or by 0.3 for an early metal's d and 0.7 for a metal's p."}, "notes": ["Our DFT code projects the states on free atoms' orbitals, made orthogonal by Löwdin's method, and our own script averages over energy, so counts and shares are approximate.", "A shell's centre is the mean energy of the middle 80% of its filled states, over all its element's atoms, and its marks are the means around their 10% and 90% points. Its count includes its share of the bonds, so a formally empty shell has one too.", "Energies are from the Fermi level, and states are counted down to −12 eV, or −17 for Y 4d, Sn 5s and Sn 5p. A shell may have gaps between its marks, so its centre is a mean and needn't be a level. Weight in a distant band can pull a mark far out, and the centre too.", "Densities of states are of both spins, and are converged to about 5%, except beside narrow peaks and in dips. Those at the Fermi level are averaged over about 0.1 eV, so beside a steep edge they take in its tail.", "The rest of the states lies in shells that aren't named, such as most elements' outer s, or in no orbital, as between the atoms. Most metals' empty p shells aren't projected on, so their neighbours' counts and shares take in part of that weight.", "The d shell of Y is wide enough to take in part of the neighbours' states, so its weight in the filled states and at the Fermi level can be too high.", "These states are calculated without spin–orbit coupling, which would split Sn 5p."], "structure": {"cell": {"a": 9.561, "b": 3.661, "c": 6.491, "beta": 110.98}, "sites": [["Y", "2a", 0, 0, 0], ["Pd", "4i", 0.33, 0, 0.1804], ["Pd", "4i", 0.3402, 0, 0.6553], ["Sn", "2c", 0, 0, 0.5]], "relaxed_in": "r²SCAN", "starting_structure": "a calculated one from the Alexandria database"}, "values": {"filled_shells": {"Y 4d": {"electrons_per_atom": 1.9, "centre_eV": -2.83, "lower_mark_eV": -5.0, "upper_mark_eV": -0.5}, "Pd 4d": {"electrons_per_atom": 9.4, "centre_eV": -2.88, "lower_mark_eV": -4.4, "upper_mark_eV": -1.4}, "Sn 5s": {"electrons_per_atom": 1.3, "centre_eV": -8.1, "lower_mark_eV": -9.4, "upper_mark_eV": -2.2}, "Sn 5p": {"electrons_per_atom": 2.7, "centre_eV": -3.61, "lower_mark_eV": -5.5, "upper_mark_eV": -0.5}}, "states_at_the_fermi_level_per_eV_per_atom": 0.37, "mean_states_per_eV_per_atom_in_ranges_from_the_fermi_level": {"−1.5 to 0 eV": 0.67, "−0.3 to 0 eV": 0.43, "0 to 0.3 eV": 0.3, "0 to 1.5 eV": 0.37}, "shares_at_the_fermi_level_percent": {"Pd 4d": 35, "Sn 5p": 23, "Y 4d": 17, "Sn 5s": 4, "the rest": 20}, "states_at_the_fermi_level_per_eV_per_atom_of_its_element": {"Y 4d": 0.38, "Pd 4d": 0.19, "Sn 5s": 0.091, "Sn 5p": 0.52}}, "ground_state": {"method": "r²SCAN", "program": "our DFT code", "energy_above_hull_meV_per_atom": 94, "magnetic_order": "none"}, "notes_on_the_results": {"notes": ["Within 1.5 eV of the Fermi level the density of states, per eV and atom and averaged over about 0.1 eV, is highest (2.32) at the lower end of that range. Within 1.5 eV of the Fermi level it is lowest (0.28) at +0.20 eV."]}, "run_times": {"this_property": ["Our DFT code, r²SCAN single point with density of states (6 atoms, 726 k-points, 3,971-point k-mesh for the density of states): 52 s on 16 vCPUs (Intel Xeon)."]}}